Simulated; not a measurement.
{"formula": "Pd3Pt4Zn", "space_group": "C2/m", "property": "relaxed structure and formation energy", "method": {"name": "r²SCAN", "program": "dft", "known_error": "On alloys and other crystals with few anions or none in our tests, it missed measured formation enthalpies by 0.05 eV per atom and volumes by 1.5% on average. Its competing phases and elements may have used one too. Put on one zero, their energies agreed within 0.13 meV per atom in nine of ten, but about one magnetic run in fifty ended in another state."}, "notes": ["A learned potential took the relaxation's first steps, and DFT finished it. No distortion of lower symmetry was looked for, except any that an order of spins or orbitals brings, so the crystal may be unstable against one.", "The values with spin–orbit coupling rest on a further run, with no atom moved. All the others leave it out.", "The hull is built from a list of measured and predicted phases of these elements, in the same method. Most of those were relaxed by a learned potential and then loosely by DFT, which in a few left the potential's cell as it was.", "In our tests the cohesive energies of 22 transition metals missed by 0.4 eV per atom on average, and a compound carries its elements' errors in proportion.", "The states at the Fermi level are averaged over about 0.1 eV.", "A label such as Pd1 counts that element's sites, in the structure's order.", "The formation energy is relative to fcc Pd (ferromagnetic in r²SCAN, unlike the real metal; the moments lower that metal by about 10 meV per Pd atom), fcc Pt and hcp Zn.", "Our list of phases has no other structure of this formula, so none was compared."], "structure": {"cell": {"a": 18.791, "b": 2.762, "c": 4.731, "beta": 103.83}, "sites": [["Pd", "2a", 0, 0, 0], ["Pd", "4i", 0.251, 0, 0.2516], ["Pt", "4i", 0.1202, 0, 0.4692], ["Pt", "4i", 0.3759, 0, 0.0276], ["Zn", "2d", 0, 0.5, 0.5]], "relaxed_in": "r²SCAN", "before_relaxation": {"source": "a calculated one from the Alexandria database", "space_group": "C2/m", "cell": {"a": 18.939, "b": 2.783, "c": 4.792, "beta": 104.25}, "sites": [["Pd", "2a", 0, 0, 0], ["Pd", "4i", 0.251, 0, 0.2513], ["Pt", "4i", 0.1209, 0, 0.4653], ["Pt", "4i", 0.376, 0, 0.0317], ["Zn", "2d", 0, 0.5, 0.5]]}}, "values": {"formation_energy_eV_per_atom": -0.198, "energy_above_hull_meV_per_atom": 19, "cohesive_energy_eV_per_atom": 4.76, "band_gap_eV": 0.0, "states_at_fermi_level_per_eV_per_atom": 1.19, "unenhanced_sommerfeld_coefficient_mJ_per_K2_per_mol_of_atoms": 2.8, "density_g_per_cm3": 16.22, "volume_Å3_per_atom": 14.9, "magnetic_order": "none", "formation_energy_with_spin_orbit_eV_per_atom": -0.196, "band_gap_with_spin_orbit_eV": 0.0, "states_at_fermi_level_with_spin_orbit_per_eV_per_atom": 1.15, "dimensions_of_bonding": 3, "is_polar": false, "nearest_neighbours_Å": {"Pt–Zn": 2.68, "Pd–Pd": 2.73, "Pd–Zn": 2.74, "Pt–Pt": 2.74}, "neighbours": {"Pd1": "4 Zn at 2.74 Å, 6 Pt (4 at 2.74 and 2 at 2.76 Å) and 2 Pd at 2.76 Å [cuboctahedron]", "Pd2": "6 Pd (2 at 2.73, 2 at 2.74 and 2 at 2.76 Å) and 6 Pt (3 at 2.80, 2 at 2.82 and 1 at 2.88 Å) [cuboctahedron]", "Pt1": "2 Zn at 2.68 Å, 6 Pt (4 at 2.74 and 2 at 2.76 Å) and 4 Pd (1 at 2.76, 2 at 2.82 and 1 at 2.88 Å) [anticuboctahedron]", "Pt2": "6 Pt (4 at 2.74 and 2 at 2.76 Å), 5 Pd (2 at 2.74 and 3 at 2.80 Å) and 1 Zn at 2.82 Å [anticuboctahedron]", "Zn": "6 Pt (4 at 2.68 and 2 at 2.82 Å), 4 Pd at 2.74 Å and 2 Zn at 2.76 Å [cuboctahedron]"}, "lowest_mixture_of_other_formulas": [{"formula": "Pd2Pt5Zn", "space_group": "I4/mmm", "share_of_atoms": 0.75, "formation_energy_eV_per_atom": -0.222, "structure_is_from": "Alexandria"}, {"formula": "Pd6PtZn", "space_group": "Fm-3m", "share_of_atoms": 0.25, "formation_energy_eV_per_atom": -0.2, "structure_is_by_analogy": true}], "energy_above_that_mixture_meV_per_atom": 19}, "notes_on_the_results": {"notes": ["The relaxed crystal is itself among the listed phases, one from Alexandria.", "No lower state came from starting with parallel or opposed spins. The first, coarse run had moments, which died in the relaxation."]}, "run_times": {"relaxation_and_ground_state": ["The learned potential PET-MAD, first guess at the structure, which DFT may not use (8 atoms): 16 s on 4 vCPUs (AMD EPYC).", "r²SCAN single point, 5 runs (8 atoms): from 13 s (360 k-points, light settings) to 17 s (80 k-points, spin-polarised) on 4 vCPUs (AMD EPYC), summing to 74 s.", "r²SCAN single point, 17 runs: from 10 s (8 atoms, 360 k-points, spin-polarised, light settings) to 30 s (16 atoms, 196 k-points, spin-polarised, light settings) on 16 vCPUs (AMD EPYC), summing to 4.5 min.", "r²SCAN relaxation, 2 runs (8 atoms, 320 k-points, spin-polarised, 6 steps): 27 to 28 s each on 16 vCPUs (AMD EPYC).", "r²SCAN single point with band energies (8 atoms, 405 k-points, bands at 528 k-points): 18 s on 16 vCPUs (AMD EPYC).", "r²SCAN single point with density of states (8 atoms, 225 k-points, 1,800-point k-mesh for the density of states): 13 s on 16 vCPUs (AMD EPYC).", "r²SCAN+SOC single point with density of states (8 atoms, 225 k-points, 1,800-point k-mesh for the density of states): 44 s on 16 vCPUs (AMD EPYC).", "Together these used 1.9 vCPU-hours."]}}